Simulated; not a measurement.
{"formula": "PbInNpCl6", "space_group": "P-31c", "property": "magnetic ordering temperature, exchange couplings and magnons", "method": {"name": "r²SCAN+U (U = 1 eV on Np) fit to collinear orders' energies, with a classical Monte Carlo", "program": "The DFT code and UppASD 6.0.2", "known_error": "Our tests had too few crystals with such spins to give its error."}, "notes": ["These values belong to the calculated collinear order, which may well not be the real one, and another order would have others.", "The couplings are from the energies of collinear orders, with the relaxed crystal held. 9 runs were made, in cells of up to 36 atoms. The k-meshes have 9 to 18 points.", "The remaining notes are on the crystal's structure and ground state.", "The ground state's moments on neptunium are the spins alone, without the orbital moments that spin–orbit coupling brings. The real moments on neptunium, and their order, may be quite different, or they may vanish.", "With spin–orbit coupling a gap in r²SCAN+U is usually too narrow, so it needn't be nearer the real one than the gap without.", "r²SCAN+U can choose the wrong magnetic order, or give one to a crystal that really has none."], "caution": "Some of these results are doubtful; see the notes after them.", "structure": {"cell": {"a": 7.4, "c": 13.184}, "sites": [["Pb", "2c", "1/3", "2/3", 0.25], ["In", "2b", 0, 0, 0], ["Np", "2d", "2/3", "1/3", 0.25], ["Cl", "12i", 0.0144, 0.3727, 0.6308]], "relaxed_in": "r²SCAN+U (U = 1 eV on Np)", "starting_structure": "a calculated one from the Alexandria database"}, "values": {"curie_temperature_K": null}, "ground_state": {"method": "r²SCAN+U", "program": "dft", "energy_above_hull_meV_per_atom": 62, "magnetic_order": "ferromagnetic", "kind_of_order_is_decided_in_this_method": false}, "notes_on_the_results": {"notes": ["The fit is too poor for any of the figures below to be given as a value. Such a misfit comes from couplings of more than two spins, from orbitals that are filled differently in different orders, or from longer couplings than could be fitted.", "They are fitted to E = −Σ J e·e over pairs of unit vectors, so a positive J favours parallel spins. There are 2 couplings, out to 7.9 Å, which take in those of longer bonds. Of the couplings, 1 is too small to tell from none, and taken as none. The fit misses the energies by 0.01 meV per spin, where those energies span 0.06 meV per spin. The spins are Np 4.0 μB, by the orders' net moments. Spin–orbit coupling is left out, and the functional describes the f moments of Np badly, so what follows may be far from the truth.", "No coupling reaches 0.01 meV, so its spins are as good as free, and there are no values.", "The remaining notes are on the crystal's structure and ground state.", "The magnetic order is undecided, since the lowest states are too close to rank with confidence. The spins lie 7.4 Å or more apart and hardly couple, so they would be paramagnetic at all but the lowest temperatures.", "The gap depends on the order: in r²SCAN+U and on the same k-points, another state, with opposed spins and no net moment, has a gap that is 0.07 eV wider."]}, "run_times": {"this_property": ["r²SCAN+U single point, 2 runs (18 atoms, 18 k-points, spin-polarised): 1.7 to 1.8 min each on 4 vCPUs (Intel Xeon).", "r²SCAN+U single point, 7 runs (36 atoms, spin-polarised): from 29 s (9 k-points) to 70 s (12 k-points) on 16 vCPUs (Intel Xeon), summing to 5.1 min.", "Together these used 96 vCPU-minutes."]}}